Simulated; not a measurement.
{"material": "amorphous Si₀.₆Ti₀.₄O₁.₂₂N₀.₅₂ on GaN", "family": "amorphous insulators on GaN and silicon carbide", "design": {"channel": "GaN", "host": "Si", "guest": "Ti", "share": 0.4, "nitrogen": 0.3}, "what": "one cell of amorphous Si₀.₆Ti₀.₄O₁.₂₂N₀.₅₂", "formula": "Ti17N22O51Si25", "method": "Quenched from the melt with the learned potential PET-MAD, which also gave the vibrations, and relaxed with its cell in r²SCAN (our DFT code). The gap with vibrations is from one snapshot, so its difference from the gap at rest is noisy. A gap is at Γ. It passes over one filled level for every 20 anions, and up to as many empty ones that are spread over fewer than ten atoms. The optical permittivity is from r²SCAN in VASP.", "check_against_measurements": {"summary": "Barriers for holes were compared with 18 photoemission values from three groups, mostly of simple oxides on GaN. A change of insulator within one group's values was 0.63 eV off, against 1.03 eV for predicting no change, but among the metal oxides alone it was hardly better than predicting no change. Barriers for electrons failed the same check (1.6 eV off, no better than no change), and oxynitrides, the interface's own dipole and the other properties are unchecked.", "properties": {"barrier for holes": {"bar": "missed, with an error in a change of 0.63 eV, where 0.5 was allowed and predicting no change gives 1.03", "least_change_taken_as_resolved": "0.65 eV"}}, "failed": {"barrier for electrons": "an error in a change of 1.63 eV, against a bar of 0.50 and 1.60 for predicting no change"}}, "known_limit": "Against 12 measured cases on GaN and SiC, ten of this method's conduction edges were within about 0.8 eV, as often high as low. MgO's was about 3 eV too low, and that of an oxide of Al and Ti 1.5 eV too high. So a change in the barrier for electrons between insulators was no better than predicting none.", "caveats": ["By our own rule, a cell is partly crystallised if its cations' strongest Bragg peak is over half a perfect crystal's. Glassy ones have 0.15 to 0.4 of it, and some lie between.", "The hybrid's gaps of these glasses can miss those of real films by about 2 eV either way. Silica's is 9.9 eV against a measured 8.9 (Afanas'ev and Stesmans, 2000), and MgO's barriers on GaN are 2.3 eV for holes and 0.1 for electrons, against a measured 1.2 and 2.8 (Supardan and colleagues, 2019)."], "quench_ps": 13.8, "partly_crystallised": false, "density_g_cm3": 2.681, "optical_permittivity_zz": 3.346, "gap_ev": {"r2scan": 2.667, "hse06": 3.696, "dielectric_dependent_pbe0": 4.885, "dielectric_dependent_pbe0_with_vibrations": 4.687}, "cations": {"Si": {"anions_around": 4.0, "median_bond_angstrom": 1.654}, "Ti": {"anions_around": 4.882, "median_bond_angstrom": 1.931}}, "largest_force_left_ev_angstrom": 0.048, "structure_from_learned_potential": {"lattice_angstrom": [[11.777, 0.0, 0.0], [0.0, 11.777, 0.0], [0.0, 0.0, 11.777]], "sites_fractional": [["N", 0.6283, 0.319, 0.5423], ["Ti", 0.5359, 0.1699, 0.2664], ["Ti", 0.136, 0.441, 0.2887], ["O", 0.0615, 0.8499, 0.1011], ["O", 0.0027, 0.4118, 0.3636], ["N", 0.4936, 0.144, 0.6289], ["O", 0.9918, 0.9502, 0.36], ["Si", 0.4464, 0.4087, 0.1424], ["O", 0.2413, 0.523, 0.3599], ["N", 0.2251, 0.1605, 0.0683], ["N", 0.2765, 0.9558, 0.0278], ["O", 0.0227, 0.2563, 0.0824], ["O", 0.5537, 0.6571, 0.1075], ["O", 0.5492, 0.4455, 0.058], ["N", 0.3291, 0.681, 0.2062], ["Ti", 0.0558, 0.6847, 0.1519], ["O", 0.8639, 0.1116, 0.8189], ["O", 0.297, 0.1873, 0.8024], ["O", 0.0752, 0.0733, 0.1917], ["Ti", 0.9915, 0.0303, 0.7862], ["Si", 0.4969, 0.256, 0.5375], ["Si", 0.3046, 0.9154, 0.4904], ["Ti", 0.307, 0.2611, 0.9678], ["O", 0.6354, 0.5163, 0.7162], ["Si", 0.7087, 0.2378, 0.4519], ["O", 0.5321, 0.9609, 0.9986], ["Si", 0.173, 0.2539, 0.779], ["Si", 0.9173, 0.3087, 0.3376], ["Si", 0.5592, 0.1, 0.9993], ["O", 0.8143, 0.2514, 0.9944], ["N", 0.2749, 0.5697, 0.5976], ["O", 0.1336, 0.9538, 0.7491], ["O", 0.397, 0.3484, 0.5303], ["O", 0.2037, 0.9138, 0.3954], ["N", 0.4283, 0.1555, 0.9949], ["Si", 0.1453, 0.6818, 0.8595], ["O", 0.9065, 0.5419, 0.8148], ["O", 0.1702, 0.33, 0.8991], ["O", 0.8366, 0.4561, 0.6203], ["Ti", 0.8976, 0.8307, 0.0262], ["N", 0.8908, 0.6899, 0.6492], ["Si", 0.5156, 0.5707, 0.7565], ["N", 0.1142, 0.7288, 0.7174], ["O", 0.0708, 0.1691, 0.7588], ["Si", 0.9707, 0.0627, 0.2897], ["N", 0.4821, 0.6869, 0.6677], ["N", 0.6048, 0.0019, 0.3155], ["O", 0.0495, 0.8081, 0.5179], ["Ti", 0.6657, 0.9277, 0.9256], ["Si", 0.3391, 0.8634, 0.9391], ["Si", 0.5888, 0.5692, 0.009], ["Si", 0.4731, 0.9488, 0.2824], ["N", 0.6426, 0.8284, 0.8056], ["O", 0.4127, 0.774, 0.0061], ["O", 0.4716, 0.285, 0.195], ["Ti", 0.2449, 0.8651, 0.7134], ["O", 0.4151, 0.6384, 0.4312], ["Si", 0.3433, 0.0731, 0.0875], ["Ti", 0.8729, 0.5941, 0.9613], ["O", 0.8607, 0.7607, 0.8933], ["O", 0.0451, 0.5244, 0.6313], ["O", 0.4937, 0.836, 0.2114], ["O", 0.2394, 0.7825, 0.8781], ["N", 0.1072, 0.5213, 0.1571], ["O", 0.0107, 0.9827, 0.9413], ["Si", 0.3547, 0.59, 0.3104], ["Si", 0.5757, 0.8082, 0.6758], ["O", 0.7329, 0.2936, 0.7863], ["O", 0.8618, 0.3257, 0.2104], ["O", 0.3376, 0.3877, 0.0544], ["O", 0.7237, 0.5677, 0.9835], ["O", 0.072, 0.7454, 0.3011], ["Ti", 0.5588, 0.0359, 0.5094], ["O", 0.1742, 0.2917, 0.2502], ["Si", 0.1247, 0.2062, 0.158], ["O", 0.4846, 0.1707, 0.4245], ["Ti", 0.7973, 0.7998, 0.724], ["N", 0.7594, 0.9078, 0.0635], ["O", 0.5234, 0.5984, 0.8903], ["Ti", 0.7079, 0.3912, 0.6688], ["O", 0.8328, 0.294, 0.444], ["O", 0.9864, 0.1868, 0.3431], ["O", 0.6258, 0.1236, 0.122], ["Ti", 0.1179, 0.981, 0.0514], ["N", 0.9381, 0.4492, 0.017], ["Ti", 0.7111, 0.0036, 0.1893], ["O", 0.423, 0.9367, 0.4163], ["N", 0.9228, 0.9034, 0.6999], ["Si", 0.3739, 0.673, 0.5598], ["N", 0.4053, 0.0552, 0.2139], ["Si", 0.8995, 0.3227, 0.076], ["O", 0.1905, 0.5584, 0.8086], ["O", 0.1974, 0.341, 0.6759], ["O", 0.3723, 0.9246, 0.8155], ["O", 0.692, 0.7939, 0.6025], ["O", 0.5204, 0.9272, 0.6252], ["Si", 0.4395, 0.7321, 0.1368], ["Si", 0.768, 0.1929, 0.8746], ["Ti", 0.3223, 0.4233, 0.6397], ["Si", 0.9968, 0.7889, 0.643], ["O", 0.6971, 0.1065, 0.5049], ["Si", 0.9161, 0.552, 0.6783], ["N", 0.0753, 0.6412, 0.9751], ["N", 0.6592, 0.1, 0.8982], ["Ti", 0.0924, 0.4793, 0.0034], ["O", 0.4253, 0.4645, 0.7451], ["O", 0.8476, 0.0559, 0.2331], ["O", 0.6663, 0.2355, 0.3216], ["Ti", 0.3854, 0.0656, 0.7121], ["Si", 0.156, 0.5909, 0.6734], ["O", 0.4306, 0.4853, 0.2543], ["N", 0.3016, 0.7962, 0.5682], ["Si", 0.0811, 0.8478, 0.3906], ["N", 0.2943, 0.0062, 0.6051], ["N", 0.9051, 0.6938, 0.1054]]}, "structure_after_r2scan": {"lattice_angstrom": [[12.146, -0.228, -0.021], [-0.228, 11.878, -0.101], [-0.021, -0.101, 11.34]], "sites_fractional": [["N", 0.6341, 0.3087, 0.5447], ["Ti", 0.5371, 0.1741, 0.2649], ["Ti", 0.1304, 0.444, 0.293], ["O", 0.0321, 0.8523, 0.0842], ["O", 0.0068, 0.4101, 0.3809], ["N", 0.4949, 0.1346, 0.6398], ["O", 0.0028, 0.9554, 0.362], ["Si", 0.4514, 0.4122, 0.1494], ["O", 0.2434, 0.5197, 0.3608], ["N", 0.232, 0.167, 0.0701], ["N", 0.2751, 0.9574, 0.0391], ["O", 0.0279, 0.2578, 0.0721], ["O", 0.5541, 0.6682, 0.1054], ["O", 0.5515, 0.4522, 0.0645], ["N", 0.3303, 0.6629, 0.1902], ["Ti", 0.0427, 0.6837, 0.1507], ["O", 0.8643, 0.1052, 0.8156], ["O", 0.2882, 0.2001, 0.7955], ["O", 0.0739, 0.0797, 0.1888], ["Ti", 0.9936, 0.0391, 0.7784], ["Si", 0.5037, 0.2473, 0.5467], ["Si", 0.3088, 0.9168, 0.4906], ["Ti", 0.31, 0.2674, 0.9656], ["O", 0.6239, 0.5009, 0.7116], ["Si", 0.7134, 0.2261, 0.455], ["O", 0.5242, 0.9647, 0.9871], ["Si", 0.169, 0.2638, 0.7747], ["Si", 0.9249, 0.3037, 0.3506], ["Si", 0.5544, 0.1038, 0.9897], ["O", 0.8189, 0.2403, 0.9977], ["N", 0.2731, 0.5734, 0.5999], ["O", 0.1262, 0.957, 0.734], ["O", 0.4086, 0.3382, 0.5414], ["O", 0.2101, 0.9159, 0.3925], ["N", 0.4262, 0.157, 0.9836], ["Si", 0.1379, 0.687, 0.8642], ["O", 0.8885, 0.5378, 0.8091], ["O", 0.1724, 0.3356, 0.9026], ["O", 0.8319, 0.4618, 0.6035], ["Ti", 0.8733, 0.817, 0.0468], ["N", 0.9001, 0.6884, 0.6458], ["Si", 0.5141, 0.5647, 0.753], ["N", 0.1135, 0.728, 0.7175], ["O", 0.069, 0.1785, 0.7449], ["Si", 0.9746, 0.0658, 0.2935], ["N", 0.4852, 0.6803, 0.6654], ["N", 0.6021, 0.9974, 0.314], ["O", 0.0558, 0.8141, 0.5191], ["Ti", 0.6582, 0.9311, 0.9261], ["Si", 0.3342, 0.8681, 0.9439], ["Si", 0.5918, 0.5733, 0.0128], ["Si", 0.4703, 0.9516, 0.2774], ["N", 0.6518, 0.8304, 0.8013], ["O", 0.4075, 0.7721, 0.9925], ["O", 0.478, 0.2909, 0.2006], ["Ti", 0.237, 0.871, 0.714], ["O", 0.4106, 0.6468, 0.4289], ["Si", 0.3438, 0.0802, 0.087], ["Ti", 0.8685, 0.5831, 0.9631], ["O", 0.8547, 0.7536, 0.9024], ["O", 0.0434, 0.5211, 0.6363], ["O", 0.4726, 0.8389, 0.2043], ["O", 0.2242, 0.794, 0.8883], ["N", 0.0975, 0.5244, 0.1587], ["O", 0.04, 0.0217, 0.935], ["Si", 0.354, 0.5878, 0.3077], ["Si", 0.5887, 0.7919, 0.6679], ["O", 0.7467, 0.2913, 0.7835], ["O", 0.8762, 0.3176, 0.2164], ["O", 0.3461, 0.3896, 0.0576], ["O", 0.7229, 0.5664, 0.9909], ["O", 0.077, 0.7548, 0.2947], ["Ti", 0.5632, 0.0272, 0.5076], ["O", 0.1671, 0.2998, 0.249], ["Si", 0.1257, 0.2104, 0.1507], ["O", 0.4928, 0.1668, 0.4264], ["Ti", 0.8036, 0.7893, 0.7287], ["N", 0.7454, 0.9116, 0.0708], ["O", 0.5323, 0.5998, 0.8891], ["Ti", 0.713, 0.3906, 0.6673], ["O", 0.836, 0.2827, 0.4535], ["O", 0.9931, 0.1864, 0.3566], ["O", 0.6199, 0.1268, 0.1179], ["Ti", 0.1178, 0.9782, 0.0533], ["N", 0.9358, 0.4433, 0.013], ["Ti", 0.7109, 0.0185, 0.1942], ["O", 0.4219, 0.9412, 0.4147], ["N", 0.9239, 0.8975, 0.7069], ["Si", 0.3719, 0.6773, 0.563], ["N", 0.4126, 0.0624, 0.2129], ["Si", 0.9063, 0.316, 0.0756], ["O", 0.1861, 0.5653, 0.8179], ["O", 0.1957, 0.3528, 0.6709], ["O", 0.3615, 0.9306, 0.8165], ["O", 0.7021, 0.7571, 0.6045], ["O", 0.5474, 0.9038, 0.6002], ["Si", 0.435, 0.7282, 0.1268], ["Si", 0.7716, 0.187, 0.8701], ["Ti", 0.3223, 0.4259, 0.6315], ["Si", 0.0004, 0.7906, 0.6455], ["O", 0.6988, 0.0988, 0.5117], ["Si", 0.9152, 0.5514, 0.6696], ["N", 0.0584, 0.641, 0.9746], ["N", 0.6586, 0.1001, 0.8919], ["Ti", 0.0858, 0.4817, 0.0008], ["O", 0.4145, 0.4668, 0.7503], ["O", 0.8534, 0.053, 0.2394], ["O", 0.6782, 0.2188, 0.3174], ["Ti", 0.3759, 0.0786, 0.7226], ["Si", 0.155, 0.5897, 0.6749], ["O", 0.4351, 0.486, 0.2669], ["N", 0.3055, 0.7996, 0.5721], ["Si", 0.0875, 0.8561, 0.3899], ["N", 0.2973, 0.0086, 0.6074], ["N", 0.8922, 0.6833, 0.1233]]}, "run_times": ["r²SCAN and HSE06 on the channel's crystal in our DFT code (4 atoms): 11 s on 16 vCPUs (Intel Xeon).", "melt, quench and vibrations of the glass with PET-MAD, 6 runs (115 atoms): 2,251 to 2,947 s each on 4 vCPUs (AMD EPYC).", "r²SCAN relaxation of the glass in our DFT code, 6 runs (115 atoms): 205 to 795 s each on 16 vCPUs (AMD EPYC, Intel Xeon).", "levels of the glass in our DFT code, once with HSE06 and twice with dielectric-dependent PBE0, 6 runs (115 atoms): 289 to 1,061 s each on 16 vCPUs (AMD EPYC, Intel Xeon).", "melt and quench of the insulator on the channel with PET-MAD, 10 runs (299 atoms): 1,010 to 1,672 s each on 16 vCPUs (AMD EPYC, Intel Xeon).", "r²SCAN relaxation of the stack in our DFT code, 10 runs (389 atoms): 369 to 965 s each on 16 vCPUs (AMD EPYC, Intel Xeon)."]}